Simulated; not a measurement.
{"formula": "Y6MgS8", "space_group": "Fm-3m", "property": "Bader charges", "method": {"name": "r²SCAN, with Bader's analysis of the density", "program": "our DFT code", "known_error": "In our tests on over 100 crystals, our DFT code's and VASP's mean charges of an element differed by 0.01 e in the median, and by about 0.3 e at most, in perchlorates, where our DFT code's match a calculation with all the electrons."}, "notes": ["Sites are numbered by element in the order of the structure's list, and are given only where an element's atoms differ by 0.05 e or more.", "A Bader charge is not an oxidation state: in a salt it's usually smaller, and in an alloy it also counts how the atoms share the space.", "Our own script averages the atoms' charges, and gives any maximum of the density on a bond between two like atoms of a non-metal or metalloid to those atoms.", "Electrons between the atoms, as in an electride, count as an atom's unless the density has a maximum there."], "structure": {"cell": {"a": 10.99}, "sites": [["Y", "24d", 0, 0.25, 0.25], ["Mg", "4a", 0, 0, 0], ["S", "8c", 0.25, 0.25, 0.25], ["S", "24e", 0.2405, 0, 0]], "relaxed_in": "r²SCAN", "starting_structure": "a calculated one from the Alexandria database"}, "values": {"mean_charges_e": {"Y": 1.84, "Mg": 1.71, "S": -1.59}, "charges_of_unlike_sites_e": {"S1": -1.71, "S2": -1.55}, "mean_basin_volumes_Å3": {"Y": 15.0, "Mg": 5.7, "S": 29.4}}, "ground_state": {"method": "r²SCAN", "program": "our DFT code", "energy_above_hull_meV_per_atom": 0, "magnetic_order": "none"}, "run_times": {"this_property": ["Our DFT code, r²SCAN single point with Bader charges (15 atoms, 7×7×7 k-mesh): 19 s on 4 vCPUs (AMD EPYC)."]}}